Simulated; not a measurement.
{"formula": "Na4AgF5", "space_group": "Immm", "property": "point defect", "of": {"defect": "Ca on Na's site", "site": ["Na", "4i", 0, 0, 0.2043]}, "method": {"name": "HSE06 supercell at one k-point, with the atoms held where r²SCAN left them after a search in PBEsol, and corrected for its size", "program": "VASP 6.6.1, with our DFT code for the band gap and the permittivities, and pydefect 0.10.1 for the correction"}, "notes": ["Charges from +1 to −1 were calculated, in a supercell of 60 atoms whose images lie 9.8 Å apart. There, at one mean-value k-point, away from Γ, VASP relaxed twelve defect structures with PBEsol, and then, with r²SCAN, the best at each charge that the defect held. A relaxation stops, often at its first step in the second functional, once it is predicted to gain under 4 meV more in the first or 8 meV in the second, and that gain is counted. One that runs out of steps may have up to 50 meV left. The size correction (after Kumagai and Oba) uses a static permittivity of 5.4 to 6.7 by axis. Of two sites it is on the one that is lowest at a charge of +1, by 0.04 eV in PBEsol. Its other charges were started only there, and on another site its levels may differ.", "Only the nearest neighbours are listed, so longer bonds may be left out.", "The remaining notes are on the crystal's structure and ground state.", "r²SCAN puts Cu's and Ag's filled d levels too high, so such a compound's gap is typically 1 to 2 eV too narrow, and can close."], "caution": "Some of these results are doubtful; see the notes after them.", "structure": {"cell": {"a": 3.266, "b": 4.675, "c": 16.746}, "sites": [["Na", "4i", 0, 0, 0.2043], ["Na", "4i", 0, 0, 0.3977], ["Ag", "2a", 0, 0, 0], ["F", "2d", 0.5, 0, 0.5], ["F", "4j", 0.5, 0, 0.1116], ["F", "4j", 0.5, 0, 0.3012]], "relaxed_in": "r²SCAN", "starting_structure": "a calculated one, made by putting other elements into a structure from the Materials Project or the Crystallography Open Database and relaxing it with the learned potential PET-OMat"}, "values": {"host_band_gap_eV": 3.68, "stable_charges": [1, 0], "further_charges_may_be_stable": true, "transition_levels": [{"charges": "+1/0", "above_valence_band_eV": null, "below_conduction_band_eV": null}]}, "ground_state": {"method": "r²SCAN", "program": "our DFT code", "energy_above_hull_meV_per_atom": 15, "magnetic_order": "none"}, "notes_on_the_results": {"notes": ["VASP then ran HSE06 on two of the defect's structures and on the perfect cell, with the atoms held. Those are the states that were stable in r²SCAN or might become so, and the hybrid hasn't tested any other charge. The valence-band top is the perfect cell's highest level, moved by r²SCAN's step from its k-point to the true top, and the gap of 3.7 eV is HSE06's by our DFT code.", "As the Fermi level rises through the gap, the defect's charge goes from +1 to 0. (+1/0) isn't settled: at a charge of 0, the study in r²SCAN, with self-interaction taken out, traps its electron, and the hybrid binds it less than that study does, and by under 0.6 eV if at all, on a structure from that study. It isn't known whether the defect can turn negative.", "Counting from the valence-band top, the study from r²SCAN's energies, in the same gap, has (+1/0) at 2.66 eV. That study's energy at a charge of 0 isn't plain r²SCAN's, whose self-interaction tends to spread a carrier. The trapped electron's energy is taken from its orbital, as calculated in the same structure without that carrier. Not all of that study's levels are settled.", "At a charge of +1, it has 6 F at 2.22 to 2.27 Å, where Na had 6 F at 2.25 to 2.34 Å.", "With self-interaction taken out, the study in r²SCAN traps an electron 1.02 eV from the conduction-band bottom, at a charge of 0. Methods can differ by half an eV or more on such a carrier, even on one structure.", "At a charge of −1 the extra electrons spread widely from each of the search's usual starting structures that settled in PBEsol, whose conduction band lies too low. So four distorted starting structures were relaxed again at a k-point where that band lies 0.51 eV higher. None gave a settled structure with those electrons localised in the gap. A DX centre isn't ruled out.", "These further numbers aren't settled. A state at a charge of 0 isn't counted, since a carrier is bound less than in r²SCAN with its self-interaction taken out. If it is counted, then by HSE06's own states, at +1 and 0, (+1/0) lies 0.18 eV below the conduction-band bottom.", "No starting structure put a second electron into the first one's distortion, so a state with two may lie lower than any here, which would deepen its level or add one.", "HSE06 often makes so wide a gap too narrow, by a few tenths of an eV or, in the widest, by over 2 eV, so levels may lie further from one edge or both than is given, and one just inside the true gap may be missed."], "on_the_method": {"known_error": "Twenty donors' levels were 0.13 eV from measured ones on average, but the eight deeper than 0.1 eV were 0.3 off and the worst 1.2."}}, "run_times": {"this_property": ["Our DFT code, r²SCAN single point (10 atoms, 80 k-points): 6 s on 4 vCPUs (Intel Xeon).", "Our DFT code, HSE06 single point with band energies (10 atoms, 100 k-points, bands at 1 k-point): 17 s on 16 vCPUs (AMD EPYC).", "Our DFT code, r²SCAN single point with band energies (10 atoms, 200 k-points, bands at 4 k-points): 12 s on 4 vCPUs (Intel Xeon).", "Our DFT code, r²SCAN DFPT Γ-point phonons, permittivity and Born charges with their ground state (10 atoms, 80 k-points, further k-points of its own for the field's response): 33 s on 16 vCPUs (Intel Xeon).", "pydefect, finite-size charge corrections, 15 runs: 1 to 3 s each on 4 vCPUs, summing to 33 s.", "Its runs, timed or not, include those on the perfect crystal, and the semilocal search for the defect's structures."]}}